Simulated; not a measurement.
{"material": "amorphous SiO₂/largely crystalline HfO₂ with an oxide layer of 75% V and 25% Nb", "family": "dipole layers between amorphous silica and largely crystalline hafnia", "design": {"dopant": "V", "codopant": "Nb", "share": 25}, "added_cations_1e14_per_cm2": {"Nb": 1.81, "V": 5.44}, "method": "Learned potentials made this structure. NEP89 quenched the two films, and PET-MAD relaxed them, and then, with every mass set to 25 u, melted the middle of the stack at 5000 K, held it at 3200 K for 4.5 ps, cooled it to 1400 K in 9 ps and then to 100 K, and relaxed it. r²SCAN at 500 eV (PAW, Γ point, dipole correction) then relaxed it for up to 12 steps, towards 0.12 eV/Å. Atoms tagged 0 stayed where the potentials put them, and those tagged 2 moved as one body. The undoped stacks' and crystalline oxides' values were calculated beforehand in the DFT code, with the same PAW files. A threshold shift is the vacuum step of a blank, which is the same stack with a layer of HfO₂, less this stack's.", "check_against_measurements": "This method missed its check: for six elements, differences between mean shifts were 0.32 V off, where 0.25 was allowed and predicting no change gives 0.44. That supports a large change's direction, and not its size. The other quantities are unchecked. No measured shift was compared for Nb. No measured shift was compared for V.", "limits": "There is no silicon channel, gate metal or fixed charge, and the layer was put at the interface by hand. The potentials have no explicit long-range electrostatics. PET-MAD's energies favour large dipoles more than r²SCAN's do, so it probably exaggerates differences between layers. The slab's free faces can set its gap. The melt's height is fixed by an assumed volume for each oxide, which the added thickness mostly repeats.", "note": "This is one small glass. Its step scatters from glass to glass by 0.6 to 1.2 V, depending on the layer, so only the mean of many is a prediction. A state's shares are as the DFT code divides it among the atoms, and another division would give other shares.", "zero_of_the_shifts": "The blank only adds HfO₂ to HfO₂, which should shift nothing, yet its vacuum step lies 0.26 ± 0.05 V from that of the stack with no layer, for an unknown cause. So the zero of these shifts is unsure by about that much, and those from the blank were mostly more negative than the measured ones.", "threshold_shift_of_all_cells_V": {"mean": -0.271, "standard_error": 0.072, "cells": 125, "mean_from_the_stack_with_no_layer": -0.012}, "r2SCAN": {"vacuum_step_hafnia_less_silica_eV": -0.805, "slab_gap_eV": 1.492, "highest_filled_state_shares": {"O": 0.96, "Si": 0.0, "Hf": 0.04, "V": 0.0, "Nb": 0.0}, "lowest_empty_state_shares": {"O": 0.24, "Si": 0.02, "Hf": 0.0, "V": 0.72, "Nb": 0.02}, "threshold_shift_V": -0.657, "largest_force_left_eV_per_angstrom": 0.088, "dopants": {"Nb": {"effective_coordination_number": 3.82, "oxygen_bond_angstrom": 1.852, "share_of_its_oxygens_on_Si": 0.25, "share_of_its_oxygens_on_Hf": 0.5}, "V": {"effective_coordination_number": 4.08, "oxygen_bond_angstrom": 1.754, "share_of_its_oxygens_on_Si": 0.25, "share_of_its_oxygens_on_Hf": 0.58}}, "Si_O_Si_bridges": 43, "oxygens_on_one_Si": 10, "O_O_bonds": 0}, "structure_from_the_learned_potentials": {"cell_angstrom": [10.5, 10.5, 30.0], "elements": "O Si O O O O O O O O O O O Si Si Si O O Si Si O O O O Si Si O Si Si O Si O Si O O O O Si O Si Si O O O Si O O O O O Si O O O O O O O Si O Si O Si O O Si Si Si Si O O O Hf O O Hf Hf O O O O O O O O O O O O Hf O O O Hf O Hf O O O O O O Hf O Hf O O Hf Hf Hf O O Hf O O O Hf Hf O O O O Hf O Hf Hf O Hf O Hf O Hf O O Hf Hf O O O Hf O O O Hf O O O O O V V Nb O V Nb O O V V O O O O O O O O O O O O V", "tags": "0110011100010000110011011111000110010011100000101001011000011110001100111112112222211121222111121121222111221121222211221121212211222112221112121111111111111111111111111111", "positions_angstrom": [[9.02, 7.674, 6.134], [7.474, 9.459, 14.473], [3.287, 7.696, 10.878], [6.569, 7.898, 8.744], [5.704, 0.952, 7.786], [8.955, 9.024, 19.078], [7.03, 5.998, 12.828], [2.286, 1.609, 10.07], [7.184, 9.766, 6.196], [5.627, 4.313, 5.568], [6.888, 3.154, 7.453], [9.346, 3.708, 12.748], [9.786, 10.264, 6.094], [10.114, 6.482, 6.472], [3.222, 9.884, 6.414], [6.782, 3.162, 5.824], [10.214, 8.383, 12.635], [0.696, 7.32, 10.372], [4.653, 4.762, 6.834], [9.652, 3.538, 6.108], [5.693, 6.059, 10.493], [1.877, 9.504, 9.824], [3.261, 10.345, 7.966], [5.646, 2.554, 9.828], [5.746, 5.406, 11.991], [2.072, 7.893, 9.803], [0.288, 10.336, 14.215], [9.946, 7.416, 11.353], [9.175, 4.836, 8.73], [6.327, 1.685, 5.334], [5.993, 0.391, 6.262], [7.14, 9.988, 10.294], [3.736, 8.628, 12.15], [0.166, 2.249, 5.967], [3.303, 5.57, 6.409], [9.864, 5.917, 11.952], [5.41, 5.811, 7.8], [2.508, 6.942, 6.826], [4.918, 9.574, 11.659], [5.408, 2.548, 11.418], [7.788, 8.763, 9.456], [2.224, 7.022, 8.419], [3.272, 8.268, 6.334], [9.987, 6.098, 8.064], [8.67, 9.215, 6.624], [1.891, 0.118, 5.793], [8.633, 7.857, 10.518], [4.352, 3.371, 7.67], [6.147, 1.261, 12.034], [10.084, 5.055, 5.662], [0.534, 0.724, 6.496], [9.707, 4.176, 10.081], [1.067, 7.062, 6.115], [10.183, 2.918, 15.312], [6.17, 3.844, 11.956], [8.748, 9.251, 8.246], [8.274, 3.358, 5.253], [9.363, 3.619, 7.692], [5.638, 2.512, 8.259], [2.423, 9.451, 12.758], [6.413, 10.196, 11.731], [4.258, 5.408, 12.696], [10.262, 4.374, 11.569], [4.597, 10.316, 5.694], [0.81, 0.624, 8.126], [6.348, 6.304, 8.999], [2.256, 2.494, 11.465], [3.345, 6.379, 13.645], [2.168, 0.381, 9.016], [7.698, 5.417, 8.994], [7.342, 9.504, 12.852], [1.324, 3.862, 11.434], [2.304, 4.566, 20.57], [6.026, 3.804, 18.784], [7.143, 0.749, 20.453], [2.093, 0.762, 24.315], [9.218, 4.8, 20.631], [0.257, 2.147, 17.635], [3.842, 7.16, 24.746], [3.842, 9.967, 24.687], [7.341, 9.969, 24.695], [7.344, 1.911, 24.745], [3.843, 4.718, 24.692], [9.642, 3.76, 18.94], [0.067, 7.627, 17.583], [5.234, 5.282, 16.621], [9.083, 4.765, 22.739], [7.218, 7.528, 17.275], [9.092, 7.486, 22.931], [9.092, 0.764, 24.317], [5.591, 10.013, 22.733], [7.389, 4.129, 14.742], [7.426, 3.974, 21.077], [5.366, 10.307, 20.51], [1.569, 10.461, 18.084], [2.093, 6.012, 24.319], [0.022, 8.613, 20.982], [2.035, 2.734, 19.364], [9.082, 10.013, 22.733], [2.166, 1.371, 15.66], [7.34, 4.72, 24.7], [5.592, 4.764, 22.738], [5.594, 0.763, 24.319], [3.052, 5.725, 15.085], [5.539, 4.579, 20.553], [0.381, 3.614, 21.07], [3.842, 1.908, 24.745], [0.343, 3.349, 23.219], [8.982, 7.088, 16.406], [1.984, 8.749, 17.272], [2.09, 4.76, 22.737], [5.856, 6.397, 19.725], [3.844, 8.598, 23.216], [2.093, 2.234, 22.927], [5.593, 7.485, 22.934], [2.09, 10.009, 22.732], [3.943, 7.363, 19.651], [3.026, 1.263, 17.786], [0.34, 9.968, 24.685], [0.344, 7.16, 24.745], [8.147, 2.357, 17.12], [10.249, 1.098, 20.194], [0.343, 8.597, 23.215], [3.745, 7.556, 17.426], [7.343, 3.354, 23.222], [8.797, 10.245, 20.647], [7.344, 7.162, 24.747], [3.843, 3.349, 23.219], [3.918, 3.44, 21.076], [6.742, 3.991, 17.004], [0.344, 1.909, 24.744], [9.091, 6.014, 24.322], [5.595, 2.236, 22.933], [8.848, 6.493, 19.652], [7.336, 7.769, 19.323], [5.594, 6.013, 24.323], [9.093, 2.237, 22.931], [0.342, 4.718, 24.69], [4.229, 0.877, 19.324], [5.347, 8.863, 16.892], [3.724, 5.961, 21.023], [2.093, 7.483, 22.929], [8.621, 4.987, 16.954], [7.342, 8.603, 23.219], [3.832, 2.719, 11.746], [4.016, 8.783, 21.058], [7.753, 0.536, 14.904], [8.635, 8.54, 15.116], [0.816, 4.726, 16.879], [8.276, 4.957, 13.653], [10.042, 3.731, 16.884], [0.854, 1.527, 14.494], [1.892, 7.977, 19.236], [7.106, 1.241, 16.373], [3.434, 5.046, 16.885], [1.438, 8.375, 15.314], [4.221, 7.756, 13.437], [0.332, 2.417, 19.337], [0.178, 7.604, 19.624], [5.514, 8.845, 19.018], [5.814, 2.312, 16.155], [0.626, 6.07, 20.353], [1.622, 1.774, 12.765], [6.046, 9.002, 15.075], [6.593, 10.479, 17.357], [9.19, 5.981, 14.636], [3.326, 3.262, 17.006], [7.293, 8.744, 21.109], [1.845, 6.956, 13.187], [2.99, 5.407, 18.733], [3.736, 10.046, 16.835], [1.16, 8.598, 13.638]]}, "structure_after_r2SCAN": {"cell_angstrom": [10.5, 10.5, 30.0], "elements": "O Si O O O O O O O O O O O Si Si Si O O Si Si O O O O Si Si O Si Si O Si O Si O O O O Si O Si Si O O O Si O O O O O Si O O O O O O O Si O Si O Si O O Si Si Si Si O O O Hf O O Hf Hf O O O O O O O O O O O O Hf O O O Hf O Hf O O O O O O Hf O Hf O O Hf Hf Hf O O Hf O O O Hf Hf O O O O Hf O Hf Hf O Hf O Hf O Hf O O Hf Hf O O O Hf O O O Hf O O O O O V V Nb O V Nb O O V V O O O O O O O O O O O O V", "tags": "0110011100010000110011011111000110010011100000101001011000011110001100111112112222211121222111121121222111221121222211221121212211222112221112121111111111111111111111111111", "positions_angstrom": [[9.02, 7.674, 6.134], [7.702, 9.316, 14.37], [3.348, 7.705, 10.828], [6.569, 7.898, 8.744], [5.704, 0.952, 7.786], [9.25, 8.745, 18.941], [7.089, 5.958, 12.812], [2.338, 1.618, 10.042], [7.184, 9.766, 6.196], [5.627, 4.313, 5.568], [6.888, 3.154, 7.453], [9.399, 3.634, 12.658], [9.786, 10.264, 6.094], [10.114, 6.482, 6.472], [3.222, 9.884, 6.414], [6.782, 3.162, 5.824], [10.26, 8.341, 12.587], [0.731, 7.294, 10.355], [4.653, 4.762, 6.834], [9.652, 3.538, 6.108], [5.716, 6.046, 10.491], [1.875, 9.504, 9.822], [3.261, 10.345, 7.966], [5.669, 2.535, 9.826], [5.802, 5.378, 11.976], [2.096, 7.894, 9.798], [0.382, 10.226, 14.145], [9.972, 7.382, 11.319], [9.175, 4.836, 8.73], [6.327, 1.685, 5.334], [5.993, 0.391, 6.262], [7.169, 9.99, 10.259], [3.802, 8.589, 12.13], [0.166, 2.249, 5.967], [3.303, 5.57, 6.409], [9.895, 5.873, 11.902], [5.41, 5.811, 7.8], [2.508, 6.942, 6.826], [5.005, 9.532, 11.686], [5.469, 2.518, 11.418], [7.8, 8.746, 9.448], [2.224, 7.022, 8.419], [3.272, 8.268, 6.334], [9.987, 6.098, 8.064], [8.67, 9.215, 6.624], [1.891, 0.118, 5.793], [8.653, 7.824, 10.49], [4.352, 3.371, 7.67], [6.212, 1.232, 12.035], [10.084, 5.055, 5.662], [0.534, 0.724, 6.496], [9.762, 4.153, 10.042], [1.067, 7.062, 6.115], [10.365, 2.792, 15.205], [6.244, 3.817, 11.937], [8.748, 9.251, 8.246], [8.274, 3.358, 5.253], [9.363, 3.619, 7.692], [5.638, 2.512, 8.259], [2.49, 9.414, 12.712], [6.492, 10.169, 11.719], [4.31, 5.364, 12.655], [10.331, 4.343, 11.52], [4.597, 10.316, 5.694], [0.81, 0.624, 8.126], [6.348, 6.304, 8.999], [2.324, 2.481, 11.442], [3.373, 6.33, 13.589], [2.168, 0.381, 9.016], [7.698, 5.417, 8.994], [7.493, 9.453, 12.761], [1.396, 3.85, 11.409], [2.564, 4.313, 20.432], [6.242, 3.61, 18.636], [7.445, 0.484, 20.272], [2.378, 0.513, 24.172], [9.487, 4.551, 20.495], [0.461, 1.927, 17.48], [4.127, 6.912, 24.604], [4.127, 9.719, 24.545], [7.626, 9.721, 24.553], [7.629, 1.662, 24.603], [4.128, 4.469, 24.55], [9.884, 3.509, 18.805], [0.324, 7.39, 17.461], [5.416, 5.084, 16.433], [9.368, 4.516, 22.596], [7.453, 7.319, 17.145], [9.376, 7.237, 22.789], [9.377, 0.515, 24.175], [5.876, 9.764, 22.591], [7.492, 3.989, 14.644], [7.697, 3.736, 20.929], [5.657, 10.079, 20.37], [1.848, 10.28, 17.972], [2.378, 5.764, 24.177], [0.295, 8.351, 20.847], [2.297, 2.483, 19.202], [9.367, 9.764, 22.591], [2.375, 1.183, 15.538], [7.626, 4.472, 24.558], [5.877, 4.516, 22.596], [5.879, 0.514, 24.176], [3.113, 5.648, 15.023], [5.805, 4.353, 20.426], [0.653, 3.343, 20.915], [4.127, 1.66, 24.603], [0.628, 3.1, 23.077], [9.209, 6.921, 16.288], [2.244, 8.565, 17.164], [2.375, 4.511, 22.594], [6.107, 6.175, 19.607], [4.13, 8.349, 23.074], [2.378, 1.985, 22.785], [5.878, 7.237, 22.791], [2.375, 9.76, 22.59], [4.198, 7.14, 19.534], [3.312, 1.067, 17.653], [0.625, 9.719, 24.542], [0.628, 6.912, 24.603], [8.359, 2.196, 17.002], [10.524, 0.836, 20.037], [0.628, 8.349, 23.073], [3.998, 7.35, 17.306], [7.628, 3.105, 23.08], [9.09, 9.98, 20.507], [7.629, 6.913, 24.605], [4.128, 3.1, 23.076], [4.184, 3.206, 20.93], [6.927, 3.813, 16.857], [0.629, 1.66, 24.602], [9.376, 5.766, 24.18], [5.88, 1.987, 22.791], [9.086, 6.225, 19.51], [7.587, 7.515, 19.199], [5.879, 5.765, 24.181], [9.378, 1.988, 22.789], [0.626, 4.47, 24.548], [4.528, 0.649, 19.172], [5.593, 8.648, 16.783], [3.978, 5.726, 20.886], [2.378, 7.234, 22.787], [8.818, 4.81, 16.852], [7.627, 8.354, 23.077], [3.895, 2.685, 11.75], [4.293, 8.558, 20.92], [8.006, 0.381, 14.826], [8.863, 8.386, 15.0], [1.018, 4.534, 16.817], [8.346, 4.856, 13.56], [10.226, 3.566, 16.812], [1.012, 1.411, 14.453], [2.136, 7.76, 19.104], [7.328, 1.047, 16.293], [3.619, 4.865, 16.754], [1.582, 8.306, 15.244], [4.268, 7.701, 13.413], [0.593, 2.163, 19.179], [0.423, 7.359, 19.47], [5.785, 8.619, 18.885], [6.006, 2.09, 16.077], [0.873, 5.811, 20.19], [1.681, 1.722, 12.705], [6.284, 8.837, 14.968], [6.879, 10.256, 17.266], [9.323, 5.822, 14.532], [3.527, 3.077, 16.852], [7.576, 8.495, 20.968], [1.9, 6.909, 13.114], [3.236, 5.183, 18.606], [3.997, 9.847, 16.7], [1.208, 8.581, 13.592]]}, "run_times": ["melt and quench of 2 cells with the learned potential PET-MAD, 64 runs (172 atoms): 3,737 to 7,446 s each on 4 vCPUs (AMD EPYC, Intel Xeon).", "r²SCAN relaxation, 128 runs (172 atoms): 113 to 1,363 s each on 16 vCPUs (AMD EPYC, Intel Xeon).", "HSE06 single point, 4 runs (172 atoms): 660 to 1,230 s each on 16 vCPUs (AMD EPYC, Intel Xeon)."]}